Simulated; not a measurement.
{"formula": "Rb2LiLuBr6", "space_group": "Fm-3m", "property": "band gap", "method": {"name": "HSE06, without phonons or spin–orbit coupling, but for the values that name the coupling", "program": "dft"}, "notes": ["The change that spin–orbit coupling makes to the gap is from HSE06 made self-consistent with it."], "structure": {"cell": {"a": 10.766}, "sites": [["Rb", "8c", 0.25, 0.25, 0.25], ["Li", "4a", 0, 0, 0], ["Lu", "4b", 0.5, 0.5, 0.5], ["Br", "24e", 0.2483, 0, 0]], "relaxed_in": "r²SCAN+rVV10", "starting_structure": "a calculated one from the Alexandria database"}, "values": {"band_gap_eV": 5.56, "gap_type": "direct", "valence_top_at": "Γ", "conduction_bottom_at": "Γ", "least_direct_gap_eV": 5.56, "band_gap_with_spin_orbit_eV": 5.46, "least_direct_gap_with_spin_orbit_eV": 5.46}, "ground_state": {"method": "r²SCAN+rVV10", "program": "dft", "energy_above_hull_meV_per_atom": 0, "band_gap_eV": 4.86, "magnetic_order": "none"}, "notes_on_the_results": {"on_the_method": {"known_error": "In our tests on ten ionic halides to which it gave 4 to 6 eV, HSE06 was 1.1 to 2.6 eV narrower than the measured band gap."}}, "run_times": {"this_property": ["HSE06 single point with band energies (10 atoms, 16 k-points, bands at 2 k-points): 5 s on 16 vCPUs (AMD EPYC).", "r²SCAN+SOC single point with band energies (10 atoms, 3×3×3 k-mesh, with a search for the band edges over many further k-points): 4 s on 16 vCPUs (Intel Xeon).", "HSE06+SOC single point (10 atoms, 16 k-points): 19 s on 16 vCPUs (AMD EPYC).", "r²SCAN single point, 2 runs (10 atoms): 4 s (3×3×3 k-mesh) and 8 s (5×5×5 k-mesh) on 4 vCPUs.", "r²SCAN single point with band energies, 2 runs (10 atoms, 3×3×3 k-mesh): 5 s (bands at 2 k-points) and 7 s (bands at 20 k-points) on 4 vCPUs (Intel Xeon).", "Together these used 9.1 vCPU-minutes."]}}